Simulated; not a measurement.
{"material": "amorphous La₀.₇Al₀.₃O₁.₅ on GaN", "family": "amorphous insulators on GaN and silicon carbide", "design": {"channel": "GaN", "host": "La", "guest": "Al", "share": 0.3, "nitrogen": 0}, "what": "one periodic stack of amorphous La₀.₇Al₀.₃O₁.₅ and GaN(0001), with two interfaces", "formula": "Al12Ga120La28H18N120O69", "method": "Quenched from the melt with the learned potential PET-MAD, and partly relaxed in r²SCAN with the channel's inner planes held. The barriers use this stack's line-up, HSE06 edges for the channel, and dielectric-dependent PBE0 edges for the vibrating glass. The channel is two mirrored halves, whose backs are capped with hydrogen and face each other across a gap.", "check_against_measurements": {"summary": "Barriers for holes were compared with 18 photoemission values from three groups, mostly of simple oxides on GaN. A change of insulator within one group's values was 0.63 eV off, against 1.03 eV for predicting no change, but among the metal oxides alone it was hardly better than predicting no change. Barriers for electrons failed the same check (1.6 eV off, no better than no change), and oxynitrides, the interface's own dipole and the other properties are unchecked.", "properties": {"barrier for holes": {"bar": "missed, with an error in a change of 0.63 eV, where 0.5 was allowed and predicting no change gives 1.03", "least_change_taken_as_resolved": "0.65 eV"}}, "failed": {"barrier for electrons": "an error in a change of 1.63 eV, against a bar of 0.50 and 1.60 for predicting no change"}}, "known_limit": "Against 12 measured cases on GaN and SiC, ten of this method's conduction edges were within about 0.8 eV, as often high as low. MgO's was about 3 eV too low, and that of an oxide of Al and Ti 1.5 eV too high. So a change in the barrier for electrons between insulators was no better than predicting none.", "caveats": ["By our own rule, a cell is partly crystallised if its cations' strongest Bragg peak is over half a perfect crystal's. Glassy ones have 0.15 to 0.4 of it, and some lie between.", "The hybrid's gaps of these glasses can miss those of real films by about 2 eV either way. Silica's is 9.9 eV against a measured 8.9 (Afanas'ev and Stesmans, 2000), and MgO's barriers on GaN are 2.3 eV for holes and 0.1 for electrons, against a measured 1.2 and 2.8 (Supardan and colleagues, 2019)."], "against_photoemission": "This very pair wasn't compared. In the check's La₂O₃ on GaN, the barrier for holes is 0.97 eV below one group's measured value. This design may miss by another amount.", "quench_ps": 13.8, "partly_crystallised": false, "strongest_bragg_peak_of_the_cations": 0.242, "barriers_ev": {"electrons": 1.722, "holes": 0.634}, "r2scan_gap_at_one_k_point_ev": 2.214, "largest_force_left_ev_angstrom": 0.106, "structure_from_learned_potential": {"lattice_angstrom": [[9.567, 5.524, 0.0], [-9.567, 5.524, 0.0], [0.0, 0.0, 46.09]], "sites_fractional": [["Ga", 0.9993, 0.4988, 0.6079], ["Ga", 0.1651, 0.8321, 0.6047], ["Ga", 0.9982, 0.996, 0.6098], ["Ga", 0.1687, 0.3369, 0.6105], ["Ga", 0.3329, 0.6685, 0.6077], ["Ga", 0.3305, 0.1639, 0.6091], ["Ga", 0.501, 0.5, 0.6], ["Ga", 0.6696, 0.8291, 0.6073], ["Ga", 0.4995, 0.0023, 0.6068], ["Ga", 0.6651, 0.3351, 0.6099], ["Ga", 0.8357, 0.6667, 0.6096], ["Ga", 0.8388, 0.1668, 0.61], ["N", 0.1662, 0.6644, 0.5935], ["N", 0.3336, 0.0023, 0.593], ["N", 0.1644, 0.1674, 0.5966], ["N", 0.3339, 0.5012, 0.5942], ["N", 0.5026, 0.8337, 0.5951], ["N", 0.4961, 0.3299, 0.5944], ["N", 0.6698, 0.664, 0.5933], ["N", 0.8333, 0.9991, 0.595], ["N", 0.6711, 0.1689, 0.596], ["N", 0.833, 0.5, 0.5952], ["N", 0.9977, 0.8335, 0.5938], ["N", 0.0026, 0.3332, 0.595], ["Ga", 0.1662, 0.6659, 0.5516], ["Ga", 0.3335, 0.0006, 0.5514], ["Ga", 0.166, 0.1666, 0.5533], ["Ga", 0.3311, 0.4997, 0.5513], ["Ga", 0.5004, 0.8334, 0.5523], ["Ga", 0.4996, 0.3305, 0.5514], ["Ga", 0.6693, 0.6681, 0.5509], ["Ga", 0.8341, 0.0009, 0.5526], ["Ga", 0.6683, 0.1674, 0.553], ["Ga", 0.8334, 0.5003, 0.5527], ["Ga", 0.9991, 0.8338, 0.5519], ["Ga", 0.0002, 0.333, 0.5526], ["N", 0.0, 0.5, 0.5385], ["N", 0.1667, 0.8333, 0.5385], ["N", 0.0, 0.0, 0.5385], ["N", 0.1667, 0.3333, 0.5385], ["N", 0.3333, 0.6667, 0.5385], ["N", 0.3333, 0.1667, 0.5385], ["N", 0.5, 0.5, 0.5385], ["N", 0.6667, 0.8333, 0.5385], ["N", 0.5, 0.0, 0.5385], ["N", 0.6667, 0.3333, 0.5385], ["N", 0.8333, 0.6667, 0.5385], ["N", 0.8333, 0.1667, 0.5385], ["Ga", 0.0, 0.5, 0.4961], ["Ga", 0.1667, 0.8333, 0.4961], ["Ga", 0.0, 0.0, 0.4961], ["Ga", 0.1667, 0.3333, 0.4961], ["Ga", 0.3333, 0.6667, 0.4961], ["Ga", 0.3333, 0.1667, 0.4961], ["Ga", 0.5, 0.5, 0.4961], ["Ga", 0.6667, 0.8333, 0.4961], ["Ga", 0.5, 0.0, 0.4961], ["Ga", 0.6667, 0.3333, 0.4961], ["Ga", 0.8333, 0.6667, 0.4961], ["Ga", 0.8333, 0.1667, 0.4961], ["N", 0.1667, 0.6667, 0.4822], ["N", 0.3333, 1.0, 0.4822], ["N", 0.1667, 0.1667, 0.4822], ["N", 0.3333, 0.5, 0.4822], ["N", 0.5, 0.8333, 0.4822], ["N", 0.5, 0.3333, 0.4822], ["N", 0.6667, 0.6667, 0.4822], ["N", 0.8333, 1.0, 0.4822], ["N", 0.6667, 0.1667, 0.4822], ["N", 0.8333, 0.5, 0.4822], ["N", 0.0, 0.8333, 0.4822], ["N", 1.0, 0.3333, 0.4822], ["Ga", 0.1667, 0.6667, 0.4397], ["Ga", 0.3333, 1.0, 0.4397], ["Ga", 0.1667, 0.1667, 0.4397], ["Ga", 0.3333, 0.5, 0.4397], ["Ga", 0.5, 0.8333, 0.4397], ["Ga", 0.5, 0.3333, 0.4397], ["Ga", 0.6667, 0.6667, 0.4397], ["Ga", 0.8333, 1.0, 0.4397], ["Ga", 0.6667, 0.1667, 0.4397], ["Ga", 0.8333, 0.5, 0.4397], ["Ga", 0.0, 0.8333, 0.4397], ["Ga", 1.0, 0.3333, 0.4397], ["N", 0.0, 0.5, 0.4258], ["N", 0.1667, 0.8333, 0.4258], ["N", 0.0, 0.0, 0.4258], ["N", 0.1667, 0.3333, 0.4258], ["N", 0.3333, 0.6667, 0.4258], ["N", 0.3333, 0.1667, 0.4258], ["N", 0.5, 0.5, 0.4258], ["N", 0.6667, 0.8333, 0.4258], ["N", 0.5, 0.0, 0.4258], ["N", 0.6667, 0.3333, 0.4258], ["N", 0.8333, 0.6667, 0.4258], ["N", 0.8333, 0.1667, 0.4258], ["Ga", 0.0, 0.5, 0.3834], ["Ga", 0.1667, 0.8333, 0.3834], ["Ga", 0.0, 0.0, 0.3834], ["Ga", 0.1667, 0.3333, 0.3834], ["Ga", 0.3333, 0.6667, 0.3834], ["Ga", 0.3333, 0.1667, 0.3834], ["Ga", 0.5, 0.5, 0.3834], ["Ga", 0.6667, 0.8333, 0.3834], ["Ga", 0.5, 0.0, 0.3834], ["Ga", 0.6667, 0.3333, 0.3834], ["Ga", 0.8333, 0.6667, 0.3834], ["Ga", 0.8333, 0.1667, 0.3834], ["N", 0.1667, 0.6667, 0.3695], ["N", 0.3333, 1.0, 0.3695], ["N", 0.1667, 0.1667, 0.3695], ["N", 0.3333, 0.5, 0.3695], ["N", 0.5, 0.8333, 0.3695], ["N", 0.5, 0.3333, 0.3695], ["N", 0.6667, 0.6667, 0.3695], ["N", 0.8333, 1.0, 0.3695], ["N", 0.6667, 0.1667, 0.3695], ["N", 0.8333, 0.5, 0.3695], ["N", 0.0, 0.8333, 0.3695], ["N", 1.0, 0.3333, 0.3695], ["H", 0.3333, 1.0, 0.3473], ["H", 0.1667, 0.1667, 0.3473], ["H", 0.3333, 0.5, 0.3473], ["H", 0.5, 0.8333, 0.3473], ["H", 0.6667, 0.6667, 0.3473], ["H", 0.6667, 0.1667, 0.3473], ["H", 0.8333, 0.5, 0.3473], ["H", 0.0, 0.8333, 0.3473], ["H", 1.0, 0.3333, 0.3473], ["Ga", 0.0048, 0.4997, 0.9964], ["Ga", 0.1682, 0.8333, 0.0037], ["Ga", 0.0041, 0.0037, 0.0023], ["Ga", 0.1722, 0.3331, 0.0006], ["Ga", 0.3395, 0.663, 0.0005], ["Ga", 0.3363, 0.1642, 0.0014], ["Ga", 0.5043, 0.5005, 0.005], ["Ga", 0.6674, 0.8319, 0.999], ["Ga", 0.5034, 0.9979, 0.0008], ["Ga", 0.6719, 0.336, 0.9996], ["Ga", 0.8359, 0.6688, 0.9979], ["Ga", 0.8377, 0.1672, 0.9981], ["N", 0.1691, 0.6633, 0.013], ["N", 0.3373, 0.9995, 0.0149], ["N", 0.1719, 0.1677, 0.0148], ["N", 0.3346, 0.4974, 0.0155], ["N", 0.5033, 0.8319, 0.0145], ["N", 0.5047, 0.3302, 0.0152], ["N", 0.6737, 0.6702, 0.0143], ["N", 0.8339, 0.0008, 0.0131], ["N", 0.6721, 0.1688, 0.0126], ["N", 0.8396, 0.503, 0.0117], ["N", 0.9995, 0.833, 0.0148], ["N", 0.0026, 0.3339, 0.0129], ["Ga", 0.1665, 0.6648, 0.056], ["Ga", 0.3344, 0.0004, 0.057], ["Ga", 0.1676, 0.1673, 0.0569], ["Ga", 0.3326, 0.4996, 0.0573], ["Ga", 0.5006, 0.8329, 0.0565], ["Ga", 0.5008, 0.3322, 0.0571], ["Ga", 0.6691, 0.6686, 0.0566], ["Ga", 0.8327, 0.0003, 0.056], ["Ga", 0.6679, 0.1673, 0.0558], ["Ga", 0.8348, 0.501, 0.0553], ["Ga", 0.9989, 0.8327, 0.0569], ["Ga", 0.9999, 0.3336, 0.0556], ["N", 0.0, 0.5, 0.0702], ["N", 0.1667, 0.8333, 0.0702], ["N", 0.0, 0.0, 0.0702], ["N", 0.1667, 0.3333, 0.0702], ["N", 0.3333, 0.6667, 0.0702], ["N", 0.3333, 0.1667, 0.0702], ["N", 0.5, 0.5, 0.0702], ["N", 0.6667, 0.8333, 0.0702], ["N", 0.5, 0.0, 0.0702], ["N", 0.6667, 0.3333, 0.0702], ["N", 0.8333, 0.6667, 0.0702], ["N", 0.8333, 0.1667, 0.0702], ["Ga", 0.0, 0.5, 0.1127], ["Ga", 0.1667, 0.8333, 0.1127], ["Ga", 0.0, 0.0, 0.1127], ["Ga", 0.1667, 0.3333, 0.1127], ["Ga", 0.3333, 0.6667, 0.1127], ["Ga", 0.3333, 0.1667, 0.1127], ["Ga", 0.5, 0.5, 0.1127], ["Ga", 0.6667, 0.8333, 0.1127], ["Ga", 0.5, 0.0, 0.1127], ["Ga", 0.6667, 0.3333, 0.1127], ["Ga", 0.8333, 0.6667, 0.1127], ["Ga", 0.8333, 0.1667, 0.1127], ["N", 0.1667, 0.6667, 0.1266], ["N", 0.3333, 1.0, 0.1266], ["N", 0.1667, 0.1667, 0.1266], ["N", 0.3333, 0.5, 0.1266], ["N", 0.5, 0.8333, 0.1266], ["N", 0.5, 0.3333, 0.1266], ["N", 0.6667, 0.6667, 0.1266], ["N", 0.8333, 1.0, 0.1266], ["N", 0.6667, 0.1667, 0.1266], ["N", 0.8333, 0.5, 0.1266], ["N", 0.0, 0.8333, 0.1266], ["N", 1.0, 0.3333, 0.1266], ["Ga", 0.1667, 0.6667, 0.1691], ["Ga", 0.3333, 1.0, 0.1691], ["Ga", 0.1667, 0.1667, 0.1691], ["Ga", 0.3333, 0.5, 0.1691], ["Ga", 0.5, 0.8333, 0.1691], ["Ga", 0.5, 0.3333, 0.1691], ["Ga", 0.6667, 0.6667, 0.1691], ["Ga", 0.8333, 1.0, 0.1691], ["Ga", 0.6667, 0.1667, 0.1691], ["Ga", 0.8333, 0.5, 0.1691], ["Ga", 0.0, 0.8333, 0.1691], ["Ga", 1.0, 0.3333, 0.1691], ["N", 0.0, 0.5, 0.1829], ["N", 0.1667, 0.8333, 0.1829], ["N", 0.0, 0.0, 0.1829], ["N", 0.1667, 0.3333, 0.1829], ["N", 0.3333, 0.6667, 0.1829], ["N", 0.3333, 0.1667, 0.1829], ["N", 0.5, 0.5, 0.1829], ["N", 0.6667, 0.8333, 0.1829], ["N", 0.5, 0.0, 0.1829], ["N", 0.6667, 0.3333, 0.1829], ["N", 0.8333, 0.6667, 0.1829], ["N", 0.8333, 0.1667, 0.1829], ["Ga", 0.0, 0.5, 0.2254], ["Ga", 0.1667, 0.8333, 0.2254], ["Ga", 0.0, 0.0, 0.2254], ["Ga", 0.1667, 0.3333, 0.2254], ["Ga", 0.3333, 0.6667, 0.2254], ["Ga", 0.3333, 0.1667, 0.2254], ["Ga", 0.5, 0.5, 0.2254], ["Ga", 0.6667, 0.8333, 0.2254], ["Ga", 0.5, 0.0, 0.2254], ["Ga", 0.6667, 0.3333, 0.2254], ["Ga", 0.8333, 0.6667, 0.2254], ["Ga", 0.8333, 0.1667, 0.2254], ["N", 0.1667, 0.6667, 0.2393], ["N", 0.3333, 1.0, 0.2393], ["N", 0.1667, 0.1667, 0.2393], ["N", 0.3333, 0.5, 0.2393], ["N", 0.5, 0.8333, 0.2393], ["N", 0.5, 0.3333, 0.2393], ["N", 0.6667, 0.6667, 0.2393], ["N", 0.8333, 1.0, 0.2393], ["N", 0.6667, 0.1667, 0.2393], ["N", 0.8333, 0.5, 0.2393], ["N", 0.0, 0.8333, 0.2393], ["N", 1.0, 0.3333, 0.2393], ["H", 0.3333, 1.0, 0.2614], ["H", 0.1667, 0.1667, 0.2614], ["H", 0.3333, 0.5, 0.2614], ["H", 0.5, 0.8333, 0.2614], ["H", 0.6667, 0.6667, 0.2614], ["H", 0.6667, 0.1667, 0.2614], ["H", 0.8333, 0.5, 0.2614], ["H", 0.0, 0.8333, 0.2614], ["H", 1.0, 0.3333, 0.2614], ["O", 0.4328, 0.9968, 0.9008], ["O", 0.4051, 0.1991, 0.8203], ["La", 0.7559, 0.2802, 0.6795], ["O", 0.356, 0.6569, 0.961], ["La", 0.2625, 0.7149, 0.7412], ["O", 0.8966, 0.03, 0.7575], ["O", 0.5031, 0.9906, 0.9613], ["O", 0.1754, 0.0961, 0.7726], ["O", 0.3823, 0.9652, 0.7517], ["O", 0.3871, 0.7086, 0.9009], ["O", 0.8547, 0.1777, 0.9568], ["La", 0.4579, 0.0029, 0.7996], ["O", 0.4804, 0.7424, 0.7197], ["O", 0.8882, 0.4986, 0.8067], ["La", 0.6365, 0.1557, 0.9276], ["La", 0.417, 0.2955, 0.7717], ["O", 0.9932, 0.2243, 0.8173], ["La", 0.5416, 0.8895, 0.8695], ["O", 0.1961, 0.3754, 0.6502], ["La", 0.6957, 0.3492, 0.8271], ["O", 0.155, 0.5702, 0.6978], ["O", 0.3401, 0.854, 0.8427], ["Al", 0.8202, 0.8227, 0.6677], ["O", 0.7913, 0.9554, 0.6898], ["O", 0.5728, 0.5495, 0.704], ["O", 0.4685, 0.9892, 0.6463], ["Al", 0.9429, 0.0977, 0.6726], ["O", 0.7579, 0.5875, 0.752], ["O", 0.7266, 0.0469, 0.8991], ["Al", 0.016, 0.3285, 0.9451], ["O", 0.087, 0.1831, 0.6961], ["Al", 0.692, 0.628, 0.7829], ["La", 0.463, 0.3694, 0.8641], ["Al", 0.7414, 0.5909, 0.7139], ["O", 0.7277, 0.5225, 0.871], ["O", 0.3798, 0.5096, 0.8612], ["La", 0.4207, 0.6166, 0.8119], ["La", 0.2145, 0.9175, 0.8758], ["O", 0.8166, 0.3366, 0.8955], ["La", 0.9935, 0.8819, 0.7533], ["O", 0.8656, 0.6959, 0.957], ["La", 0.3143, 0.8097, 0.9372], ["O", 0.3184, 0.7338, 0.7888], ["O", 0.0616, 0.3028, 0.9086], ["La", 0.8301, 0.9512, 0.9261], ["O", 0.5149, 0.4921, 0.966], ["O", 0.0761, 0.8715, 0.8344], ["O", 0.8212, 0.4921, 0.7048], ["Al", 0.3147, 0.9844, 0.6593], ["O", 0.8676, 0.7651, 0.7024], ["O", 0.0055, 0.4784, 0.9551], ["O", 0.0149, 0.5013, 0.648], ["La", 0.7995, 0.7508, 0.8526], ["La", 0.1482, 0.1149, 0.8248], ["Al", 0.0214, 0.8528, 0.9494], ["O", 0.6594, 0.3469, 0.9579], ["O", 0.6144, 0.9561, 0.78], ["La", 0.8708, 0.5438, 0.9137], ["O", 0.3218, 0.4229, 0.7303], ["O", 0.3555, 0.1854, 0.9611], ["O", 0.8488, 0.692, 0.6488], ["La", 0.341, 0.3117, 0.6859], ["O", 0.0986, 0.6724, 0.8943], ["O", 0.1584, 0.8417, 0.9638], ["La", 0.8591, 0.4316, 0.7561], ["O", 0.1587, 0.3211, 0.9607], ["La", 0.5132, 0.6291, 0.9293], ["O", 0.9668, 0.9789, 0.6499], ["La", 0.0763, 0.2587, 0.7424], ["O", 0.1695, 0.8406, 0.644], ["O", 0.8662, 0.1751, 0.6503], ["O", 0.5393, 0.6157, 0.7665], ["La", 0.7964, 0.9923, 0.8061], ["Al", 0.4156, 0.0545, 0.719], ["La", 0.6965, 0.0022, 0.7341], ["O", 0.0762, 0.4419, 0.7711], ["O", 0.0193, 0.0031, 0.9621], ["Al", 0.4792, 0.5871, 0.7303], ["O", 0.6677, 0.8224, 0.9589], ["Al", 0.172, 0.5143, 0.6632], ["O", 0.6466, 0.3405, 0.6484], ["La", 0.5193, 0.8389, 0.673], ["O", 0.8317, 0.7913, 0.794], ["O", 0.6784, 0.112, 0.8369], ["La", 0.1987, 0.1815, 0.9246], ["La", 0.1943, 0.5304, 0.8811], ["O", 0.3245, 0.6596, 0.6478], ["O", 0.264, 0.3701, 0.799], ["O", 0.1533, 0.5162, 0.8316], ["La", 0.0253, 0.687, 0.6795], ["O", 0.666, 0.7912, 0.6464], ["O", 0.6306, 0.2735, 0.7794], ["La", 0.1074, 0.6919, 0.8109], ["O", 0.6922, 0.7675, 0.8964], ["O", 0.0432, 0.9069, 0.9129], ["Al", 0.5017, 0.3443, 0.9509], ["O", 0.4138, 0.2118, 0.7209], ["O", 0.3208, 0.1415, 0.6493], ["Al", 0.1137, 0.3893, 0.8045], ["O", 0.6228, 0.7917, 0.8335], ["O", 0.8607, 0.2473, 0.7272], ["O", 0.6079, 0.5123, 0.8122], ["O", 0.9084, 0.0046, 0.8546], ["O", 0.2804, 0.9279, 0.6958], ["O", 0.5698, 0.0704, 0.7027], ["La", 0.8898, 0.2039, 0.8668], ["O", 0.2432, 0.1603, 0.8742], ["O", 0.0632, 0.7126, 0.7591], ["O", 0.4543, 0.3614, 0.9152]]}, "structure_after_r2scan": {"lattice_angstrom": [[9.567, 5.524, 0.0], [-9.567, 5.524, 0.0], [0.0, 0.0, 46.09]], "sites_fractional": [["Ga", 0.9975, 0.4986, 0.6081], ["Ga", 0.1631, 0.8313, 0.6051], ["Ga", 0.9958, 0.9951, 0.6102], ["Ga", 0.1666, 0.3363, 0.6108], ["Ga", 0.3312, 0.6679, 0.608], ["Ga", 0.3286, 0.1633, 0.6096], ["Ga", 0.5003, 0.5002, 0.601], ["Ga", 0.667, 0.8283, 0.6077], ["Ga", 0.4972, 0.0019, 0.6073], ["Ga", 0.6638, 0.3346, 0.6102], ["Ga", 0.8342, 0.6664, 0.6098], ["Ga", 0.8365, 0.1665, 0.6103], ["N", 0.165, 0.6644, 0.5934], ["N", 0.3317, 0.0019, 0.5932], ["N", 0.1625, 0.1668, 0.5968], ["N", 0.3329, 0.5008, 0.5943], ["N", 0.5007, 0.8335, 0.5951], ["N", 0.4944, 0.3296, 0.5947], ["N", 0.6685, 0.6639, 0.5933], ["N", 0.8314, 0.9985, 0.5951], ["N", 0.6691, 0.1681, 0.5959], ["N", 0.8316, 0.4999, 0.5951], ["N", 0.9964, 0.8335, 0.5938], ["N", 0.0008, 0.3327, 0.595], ["Ga", 0.166, 0.666, 0.5518], ["Ga", 0.3333, 0.0006, 0.5517], ["Ga", 0.1656, 0.1665, 0.5536], ["Ga", 0.3312, 0.4997, 0.5517], ["Ga", 0.5002, 0.8336, 0.5526], ["Ga", 0.4993, 0.3307, 0.5519], ["Ga", 0.669, 0.6679, 0.5513], ["Ga", 0.8338, 0.0008, 0.5529], ["Ga", 0.668, 0.1672, 0.5532], ["Ga", 0.8333, 0.5004, 0.5529], ["Ga", 0.9989, 0.8338, 0.5522], ["Ga", 0.9999, 0.333, 0.5529], ["N", 0.0, 0.5, 0.5385], ["N", 0.1667, 0.8333, 0.5385], ["N", 0.0, 0.0, 0.5385], ["N", 0.1667, 0.3333, 0.5385], ["N", 0.3333, 0.6667, 0.5385], ["N", 0.3333, 0.1667, 0.5385], ["N", 0.5, 0.5, 0.5385], ["N", 0.6667, 0.8333, 0.5385], ["N", 0.5, 0.0, 0.5385], ["N", 0.6667, 0.3333, 0.5385], ["N", 0.8333, 0.6667, 0.5385], ["N", 0.8333, 0.1667, 0.5385], ["Ga", 0.0, 0.5, 0.4961], ["Ga", 0.1667, 0.8333, 0.4961], ["Ga", 0.0, 0.0, 0.4961], ["Ga", 0.1667, 0.3333, 0.4961], ["Ga", 0.3333, 0.6667, 0.4961], ["Ga", 0.3333, 0.1667, 0.4961], ["Ga", 0.5, 0.5, 0.4961], ["Ga", 0.6667, 0.8333, 0.4961], ["Ga", 0.5, 0.0, 0.4961], ["Ga", 0.6667, 0.3333, 0.4961], ["Ga", 0.8333, 0.6667, 0.4961], ["Ga", 0.8333, 0.1667, 0.4961], ["N", 0.1667, 0.6667, 0.4822], ["N", 0.3333, 1.0, 0.4822], ["N", 0.1667, 0.1667, 0.4822], ["N", 0.3333, 0.5, 0.4822], ["N", 0.5, 0.8333, 0.4822], ["N", 0.5, 0.3333, 0.4822], ["N", 0.6667, 0.6667, 0.4822], ["N", 0.8333, 1.0, 0.4822], ["N", 0.6667, 0.1667, 0.4822], ["N", 0.8333, 0.5, 0.4822], ["N", 0.0, 0.8333, 0.4822], ["N", 1.0, 0.3333, 0.4822], ["Ga", 0.1667, 0.6667, 0.4397], ["Ga", 0.3333, 1.0, 0.4397], ["Ga", 0.1667, 0.1667, 0.4397], ["Ga", 0.3333, 0.5, 0.4397], ["Ga", 0.5, 0.8333, 0.4397], ["Ga", 0.5, 0.3333, 0.4397], ["Ga", 0.6667, 0.6667, 0.4397], ["Ga", 0.8333, 1.0, 0.4397], ["Ga", 0.6667, 0.1667, 0.4397], ["Ga", 0.8333, 0.5, 0.4397], ["Ga", 0.0, 0.8333, 0.4397], ["Ga", 1.0, 0.3333, 0.4397], ["N", 0.0, 0.5, 0.4258], ["N", 0.1667, 0.8333, 0.4258], ["N", 0.0, 0.0, 0.4258], ["N", 0.1667, 0.3333, 0.4258], ["N", 0.3333, 0.6667, 0.4258], ["N", 0.3333, 0.1667, 0.4258], ["N", 0.5, 0.5, 0.4258], ["N", 0.6667, 0.8333, 0.4258], ["N", 0.5, 0.0, 0.4258], ["N", 0.6667, 0.3333, 0.4258], ["N", 0.8333, 0.6667, 0.4258], ["N", 0.8333, 0.1667, 0.4258], ["Ga", 0.0, 0.5, 0.3834], ["Ga", 0.1667, 0.8333, 0.3834], ["Ga", 0.0, 0.0, 0.3834], ["Ga", 0.1667, 0.3333, 0.3834], ["Ga", 0.3333, 0.6667, 0.3834], ["Ga", 0.3333, 0.1667, 0.3834], ["Ga", 0.5, 0.5, 0.3834], ["Ga", 0.6667, 0.8333, 0.3834], ["Ga", 0.5, 0.0, 0.3834], ["Ga", 0.6667, 0.3333, 0.3834], ["Ga", 0.8333, 0.6667, 0.3834], ["Ga", 0.8333, 0.1667, 0.3834], ["N", 0.1667, 0.6667, 0.3695], ["N", 0.3333, 1.0, 0.3695], ["N", 0.1667, 0.1667, 0.3695], ["N", 0.3333, 0.5, 0.3695], ["N", 0.5, 0.8333, 0.3695], ["N", 0.5, 0.3333, 0.3695], ["N", 0.6667, 0.6667, 0.3695], ["N", 0.8333, 1.0, 0.3695], ["N", 0.6667, 0.1667, 0.3695], ["N", 0.8333, 0.5, 0.3695], ["N", 0.0, 0.8333, 0.3695], ["N", 1.0, 0.3333, 0.3695], ["H", 0.3333, 1.0, 0.3473], ["H", 0.1667, 0.1667, 0.3473], ["H", 0.3333, 0.5, 0.3473], ["H", 0.5, 0.8333, 0.3473], ["H", 0.6667, 0.6667, 0.3473], ["H", 0.6667, 0.1667, 0.3473], ["H", 0.8333, 0.5, 0.3473], ["H", 0.0, 0.8333, 0.3473], ["H", 1.0, 0.3333, 0.3473], ["Ga", 0.0026, 0.4995, 0.9966], ["Ga", 0.1658, 0.8341, 0.0037], ["Ga", 0.0016, 0.0041, 0.0023], ["Ga", 0.1699, 0.3334, 0.0006], ["Ga", 0.3375, 0.6635, 0.0005], ["Ga", 0.334, 0.1647, 0.0015], ["Ga", 0.5025, 0.5015, 0.0049], ["Ga", 0.6651, 0.8316, 0.9985], ["Ga", 0.5021, 0.999, 0.001], ["Ga", 0.6696, 0.3366, 0.9995], ["Ga", 0.8339, 0.6689, 0.9981], ["Ga", 0.8353, 0.1673, 0.9983], ["N", 0.1672, 0.6642, 0.0131], ["N", 0.3357, 0.0001, 0.015], ["N", 0.1697, 0.1679, 0.015], ["N", 0.3331, 0.4978, 0.0155], ["N", 0.5021, 0.8325, 0.0146], ["N", 0.503, 0.3312, 0.0153], ["N", 0.6721, 0.6705, 0.0144], ["N", 0.8315, 0.0008, 0.0133], ["N", 0.6706, 0.17, 0.0129], ["N", 0.8377, 0.5032, 0.012], ["N", 0.9975, 0.8336, 0.015], ["N", 0.0008, 0.3341, 0.0133], ["Ga", 0.1662, 0.6649, 0.0558], ["Ga", 0.3342, 0.0005, 0.0569], ["Ga", 0.1673, 0.1673, 0.0568], ["Ga", 0.3324, 0.4996, 0.0571], ["Ga", 0.5006, 0.8331, 0.0563], ["Ga", 0.5007, 0.3324, 0.057], ["Ga", 0.669, 0.6688, 0.0564], ["Ga", 0.8321, 0.0002, 0.0558], ["Ga", 0.6678, 0.1676, 0.0557], ["Ga", 0.8346, 0.501, 0.0552], ["Ga", 0.9986, 0.8328, 0.0568], ["Ga", 0.9996, 0.3336, 0.0556], ["N", 0.0, 0.5, 0.0702], ["N", 0.1667, 0.8333, 0.0702], ["N", 0.0, 0.0, 0.0702], ["N", 0.1667, 0.3333, 0.0702], ["N", 0.3333, 0.6667, 0.0702], ["N", 0.3333, 0.1667, 0.0702], ["N", 0.5, 0.5, 0.0702], ["N", 0.6667, 0.8333, 0.0702], ["N", 0.5, 0.0, 0.0702], ["N", 0.6667, 0.3333, 0.0702], ["N", 0.8333, 0.6667, 0.0702], ["N", 0.8333, 0.1667, 0.0702], ["Ga", 0.0, 0.5, 0.1127], ["Ga", 0.1667, 0.8333, 0.1127], ["Ga", 0.0, 0.0, 0.1127], ["Ga", 0.1667, 0.3333, 0.1127], ["Ga", 0.3333, 0.6667, 0.1127], ["Ga", 0.3333, 0.1667, 0.1127], ["Ga", 0.5, 0.5, 0.1127], ["Ga", 0.6667, 0.8333, 0.1127], ["Ga", 0.5, 0.0, 0.1127], ["Ga", 0.6667, 0.3333, 0.1127], ["Ga", 0.8333, 0.6667, 0.1127], ["Ga", 0.8333, 0.1667, 0.1127], ["N", 0.1667, 0.6667, 0.1266], ["N", 0.3333, 1.0, 0.1266], ["N", 0.1667, 0.1667, 0.1266], ["N", 0.3333, 0.5, 0.1266], ["N", 0.5, 0.8333, 0.1266], ["N", 0.5, 0.3333, 0.1266], ["N", 0.6667, 0.6667, 0.1266], ["N", 0.8333, 1.0, 0.1266], ["N", 0.6667, 0.1667, 0.1266], ["N", 0.8333, 0.5, 0.1266], ["N", 0.0, 0.8333, 0.1266], ["N", 1.0, 0.3333, 0.1266], ["Ga", 0.1667, 0.6667, 0.1691], ["Ga", 0.3333, 1.0, 0.1691], ["Ga", 0.1667, 0.1667, 0.1691], ["Ga", 0.3333, 0.5, 0.1691], ["Ga", 0.5, 0.8333, 0.1691], ["Ga", 0.5, 0.3333, 0.1691], ["Ga", 0.6667, 0.6667, 0.1691], ["Ga", 0.8333, 1.0, 0.1691], ["Ga", 0.6667, 0.1667, 0.1691], ["Ga", 0.8333, 0.5, 0.1691], ["Ga", 0.0, 0.8333, 0.1691], ["Ga", 1.0, 0.3333, 0.1691], ["N", 0.0, 0.5, 0.1829], ["N", 0.1667, 0.8333, 0.1829], ["N", 0.0, 0.0, 0.1829], ["N", 0.1667, 0.3333, 0.1829], ["N", 0.3333, 0.6667, 0.1829], ["N", 0.3333, 0.1667, 0.1829], ["N", 0.5, 0.5, 0.1829], ["N", 0.6667, 0.8333, 0.1829], ["N", 0.5, 0.0, 0.1829], ["N", 0.6667, 0.3333, 0.1829], ["N", 0.8333, 0.6667, 0.1829], ["N", 0.8333, 0.1667, 0.1829], ["Ga", 0.0, 0.5, 0.2254], ["Ga", 0.1667, 0.8333, 0.2254], ["Ga", 0.0, 0.0, 0.2254], ["Ga", 0.1667, 0.3333, 0.2254], ["Ga", 0.3333, 0.6667, 0.2254], ["Ga", 0.3333, 0.1667, 0.2254], ["Ga", 0.5, 0.5, 0.2254], ["Ga", 0.6667, 0.8333, 0.2254], ["Ga", 0.5, 0.0, 0.2254], ["Ga", 0.6667, 0.3333, 0.2254], ["Ga", 0.8333, 0.6667, 0.2254], ["Ga", 0.8333, 0.1667, 0.2254], ["N", 0.1667, 0.6667, 0.2393], ["N", 0.3333, 1.0, 0.2393], ["N", 0.1667, 0.1667, 0.2393], ["N", 0.3333, 0.5, 0.2393], ["N", 0.5, 0.8333, 0.2393], ["N", 0.5, 0.3333, 0.2393], ["N", 0.6667, 0.6667, 0.2393], ["N", 0.8333, 1.0, 0.2393], ["N", 0.6667, 0.1667, 0.2393], ["N", 0.8333, 0.5, 0.2393], ["N", 0.0, 0.8333, 0.2393], ["N", 1.0, 0.3333, 0.2393], ["H", 0.3333, 1.0, 0.2614], ["H", 0.1667, 0.1667, 0.2614], ["H", 0.3333, 0.5, 0.2614], ["H", 0.5, 0.8333, 0.2614], ["H", 0.6667, 0.6667, 0.2614], ["H", 0.6667, 0.1667, 0.2614], ["H", 0.8333, 0.5, 0.2614], ["H", 0.0, 0.8333, 0.2614], ["H", 1.0, 0.3333, 0.2614], ["O", 0.4267, 0.9989, 0.9014], ["O", 0.3941, 0.1934, 0.8214], ["La", 0.7481, 0.2772, 0.6809], ["O", 0.3503, 0.6562, 0.9613], ["La", 0.2516, 0.7124, 0.7417], ["O", 0.8836, 0.0251, 0.7576], ["O", 0.5011, 0.9937, 0.9617], ["O", 0.1637, 0.0902, 0.7739], ["O", 0.3704, 0.963, 0.7523], ["O", 0.3766, 0.7086, 0.9019], ["O", 0.8486, 0.1768, 0.9572], ["La", 0.4454, 0.9983, 0.8005], ["O", 0.4711, 0.7391, 0.72], ["O", 0.8779, 0.4924, 0.8077], ["La", 0.632, 0.1573, 0.9272], ["La", 0.4046, 0.2904, 0.7728], ["O", 0.9794, 0.22, 0.8166], ["La", 0.5341, 0.8872, 0.87], ["O", 0.1918, 0.3756, 0.6502], ["La", 0.6842, 0.3435, 0.8277], ["O", 0.1485, 0.5696, 0.6976], ["O", 0.329, 0.8459, 0.8435], ["Al", 0.8129, 0.8201, 0.6679], ["O", 0.7826, 0.9529, 0.6894], ["O", 0.5629, 0.5453, 0.7046], ["O", 0.4631, 0.9873, 0.6465], ["Al", 0.9346, 0.095, 0.6726], ["O", 0.747, 0.587, 0.7524], ["O", 0.7202, 0.0481, 0.8992], ["Al", 0.0094, 0.3262, 0.9453], ["O", 0.0774, 0.1818, 0.6961], ["Al", 0.6785, 0.6235, 0.7833], ["La", 0.4512, 0.3693, 0.8636], ["Al", 0.7326, 0.5893, 0.7142], ["O", 0.7146, 0.5184, 0.8717], ["O", 0.3709, 0.5131, 0.8629], ["La", 0.408, 0.6146, 0.8127], ["La", 0.2066, 0.916, 0.8762], ["O", 0.8155, 0.3392, 0.8957], ["La", 0.9812, 0.8771, 0.7544], ["O", 0.8624, 0.6947, 0.9576], ["La", 0.3122, 0.8139, 0.9378], ["O", 0.3061, 0.7303, 0.7892], ["O", 0.0538, 0.2985, 0.909], ["La", 0.8242, 0.9495, 0.9254], ["O", 0.5111, 0.4929, 0.9659], ["O", 0.0648, 0.8663, 0.8352], ["O", 0.8127, 0.4907, 0.7053], ["Al", 0.309, 0.9824, 0.6598], ["O", 0.8586, 0.7625, 0.7025], ["O", 0.9989, 0.4754, 0.9558], ["O", 0.0115, 0.5028, 0.6479], ["La", 0.7885, 0.7454, 0.8521], ["La", 0.1345, 0.1103, 0.8256], ["Al", 0.0159, 0.8528, 0.9495], ["O", 0.6534, 0.3463, 0.9583], ["O", 0.6033, 0.955, 0.7801], ["La", 0.8597, 0.5436, 0.9138], ["O", 0.3099, 0.4209, 0.7302], ["O", 0.35, 0.1865, 0.9615], ["O", 0.8443, 0.6917, 0.6488], ["La", 0.3306, 0.3088, 0.6871], ["O", 0.0883, 0.6729, 0.8952], ["O", 0.1536, 0.8439, 0.9641], ["La", 0.8478, 0.4299, 0.7572], ["O", 0.1532, 0.3209, 0.961], ["La", 0.5026, 0.6249, 0.9285], ["O", 0.9597, 0.9774, 0.6499], ["La", 0.0635, 0.2553, 0.7429], ["O", 0.1641, 0.8395, 0.6442], ["O", 0.8599, 0.1744, 0.6505], ["O", 0.5249, 0.6085, 0.767], ["La", 0.7838, 0.9889, 0.8064], ["Al", 0.4037, 0.0506, 0.7196], ["La", 0.6844, 0.9989, 0.7345], ["O", 0.0673, 0.4395, 0.7714], ["O", 0.0123, 0.0018, 0.9623], ["Al", 0.4683, 0.5831, 0.7306], ["O", 0.6627, 0.8199, 0.9587], ["Al", 0.1666, 0.5141, 0.6632], ["O", 0.6453, 0.3402, 0.6484], ["La", 0.5123, 0.836, 0.6735], ["O", 0.819, 0.786, 0.7948], ["O", 0.6675, 0.1084, 0.8373], ["La", 0.1928, 0.1819, 0.9244], ["La", 0.1822, 0.5306, 0.8818], ["O", 0.3197, 0.6587, 0.6478], ["O", 0.2532, 0.3664, 0.8005], ["O", 0.1389, 0.5094, 0.8324], ["La", 0.0187, 0.6854, 0.6802], ["O", 0.6575, 0.7859, 0.6465], ["O", 0.6194, 0.2745, 0.7799], ["La", 0.096, 0.6879, 0.8116], ["O", 0.6833, 0.7647, 0.8966], ["O", 0.0356, 0.9064, 0.9131], ["Al", 0.4958, 0.3443, 0.9509], ["O", 0.3996, 0.2066, 0.7215], ["O", 0.3169, 0.1405, 0.6497], ["Al", 0.1024, 0.3854, 0.8048], ["O", 0.6118, 0.7885, 0.8336], ["O", 0.8488, 0.245, 0.7277], ["O", 0.5962, 0.5108, 0.8132], ["O", 0.8976, 0.0016, 0.8552], ["O", 0.2718, 0.9238, 0.696], ["O", 0.5584, 0.0695, 0.7031], ["La", 0.8822, 0.2033, 0.8665], ["O", 0.2322, 0.1588, 0.8748], ["O", 0.0506, 0.707, 0.7594], ["O", 0.4485, 0.3603, 0.9154]]}, "definitions": "The barrier for holes is the channel's valence edge less the insulator's, and that for electrons is the insulator's conduction edge less the channel's. By our own rule, the glass's valence edge passes over one filled level for every 20 anions, which in oxides usually puts it 0.2 to 0.7 eV under the highest, and with nitrogen can put it further. Its conduction edge passes over up to as many empty levels that are spread over fewer than ten atoms.", "run_times": ["r²SCAN and HSE06 on the channel's crystal (4 atoms): 11 s on 16 vCPUs (Intel Xeon).", "melt, quench and vibrations of the glass with PET-MAD, 6 runs (100 atoms): 1,392 to 1,941 s each on 4 vCPUs (AMD EPYC).", "r²SCAN relaxation of the glass in the DFT code, 6 runs (100 atoms): 110 to 1,092 s each on 16 vCPUs (AMD EPYC, Intel Xeon).", "levels of the glass in the DFT code, once with HSE06 and twice with dielectric-dependent PBE0, 6 runs (100 atoms): 223 to 820 s each on 16 vCPUs (AMD EPYC, Intel Xeon).", "melt and quench of the insulator on the channel with PET-MAD, 10 runs (277 atoms): 650 to 2,382 s each on 16 vCPUs (AMD EPYC, Intel Xeon).", "r²SCAN relaxation of the stack in the DFT code, 10 runs (367 atoms): 335 to 1,178 s each on 16 vCPUs (AMD EPYC, Intel Xeon)."]}